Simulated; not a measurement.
{"material": "amorphous SiO₂/largely crystalline HfO₂ with an oxide layer of 75% Ag and 25% C", "family": "dipole layers between amorphous silica and largely crystalline hafnia", "design": {"dopant": "C", "codopant": "Ag", "share": 75}, "added_cations_1e14_per_cm2": {"Ag": 5.44, "C": 1.81}, "method": "Learned potentials made this structure. NEP89 quenched the two films, and PET-MAD relaxed them, and then, with every mass set to 25 u, melted the middle of the stack at 5000 K, held it at 3200 K for 4.5 ps, cooled it to 1400 K in 9 ps and then to 100 K, and relaxed it. r²SCAN at 500 eV (PAW, Γ point, dipole correction) then relaxed it for up to 12 steps, towards 0.12 eV/Å. Atoms tagged 0 stayed where the potentials put them, and those tagged 2 moved as one body. The undoped stacks' and crystalline oxides' values were calculated beforehand in the DFT code, with the same PAW files. A threshold shift is the vacuum step of a blank, which is the same stack with a layer of HfO₂, less this stack's. In trials with C alone, no chain of bonds joined the silica to the hafnia in 12 of 16 cells. The shift of such a cell is that of two separate faces with the oxide between them, and not of a bonded gate stack. About half of the carbon was free CO₂.", "check_against_measurements": "This method missed its check: for six elements, differences between mean shifts were 0.32 V off, where 0.25 was allowed and predicting no change gives 0.44. That supports a large change's direction, and not its size. The other quantities are unchecked. No measured shift was compared for Ag. No measured shift was compared for C.", "limits": "There is no silicon channel, gate metal or fixed charge, and the layer was put at the interface by hand. The potentials have no explicit long-range electrostatics. PET-MAD's energies favour large dipoles more than r²SCAN's do, so it probably exaggerates differences between layers. The slab's free faces can set its gap. The melt's height is fixed by an assumed volume for each oxide, which the added thickness mostly repeats.", "note": "This is one small glass. Its step scatters from glass to glass by 0.6 to 1.2 V, depending on the layer, so only the mean of many is a prediction. A state's shares are as the DFT code divides it among the atoms, and another division would give other shares.", "zero_of_the_shifts": "The blank only adds HfO₂ to HfO₂, which should shift nothing, yet its vacuum step lies 0.26 ± 0.05 V from that of the stack with no layer, for an unknown cause. So the zero of these shifts is unsure by about that much, and those from the blank were mostly more negative than the measured ones.", "threshold_shift_of_all_cells_V": {"mean": -0.906, "standard_error": 0.093, "cells": 125, "mean_from_the_stack_with_no_layer": -0.631}, "r2SCAN": {"vacuum_step_hafnia_less_silica_eV": -2.5, "slab_gap_eV": 2.339, "highest_filled_state_shares": {"O": 0.95, "Si": 0.05, "Hf": 0.0, "Ag": 0.0, "C": 0.0}, "lowest_empty_state_shares": {"O": 0.42, "Si": 0.01, "Hf": 0.08, "Ag": 0.49, "C": 0.0}, "threshold_shift_V": 0.114, "largest_force_left_eV_per_angstrom": 0.117, "dopants": {"Ag": {"effective_coordination_number": 3.23, "oxygen_bond_angstrom": 2.346, "share_of_its_oxygens_on_Si": 0.5, "share_of_its_oxygens_on_Hf": 0.5}, "C": {"effective_coordination_number": 2.46, "oxygen_bond_angstrom": 1.219, "share_of_its_oxygens_on_Si": 0.0, "share_of_its_oxygens_on_Hf": 0.6}}, "Si_O_Si_bridges": 47, "oxygens_on_one_Si": 4, "O_O_bonds": 0}, "structure_from_the_learned_potentials": {"cell_angstrom": [10.5, 10.5, 29.0], "elements": "O Si Si Si O O O Si O O O Si Si O Si O Si Si Si O Si O O Si O O O Si Si O O O O O Si O O Si O O Si O O O O Si O O Si O O O O Si O Si O O O Si Si O O Si O O O O O O O O Hf O O Hf O O O O Hf O O Hf Hf O Hf O O O Hf O Hf O O O O O Hf O Hf O O O Hf O O Hf O O Hf Hf O O Hf O O O O Hf Hf O O O O Hf O Hf O O Hf O O O Hf O O O Hf O Hf O O Hf O O O Ag C C O Ag O O Ag Ag Ag O Ag", "tags": "111000111110010001101110010110011100010110000011001010110000011100100001212122111212211222111112212121112212111121222211221111222212112222221121111111111111111", "positions_angstrom": [[3.406, 4.84, 12.284], [3.773, 3.584, 11.378], [6.51, 7.207, 9.307], [1.159, 3.825, 6.0], [6.919, 7.622, 6.016], [6.469, 1.469, 6.238], [9.856, 4.517, 10.006], [8.243, 4.698, 10.426], [0.351, 10.212, 10.938], [8.218, 0.365, 11.109], [4.942, 2.585, 12.112], [8.874, 3.632, 6.326], [10.361, 4.846, 8.501], [2.78, 5.142, 14.836], [3.841, 4.795, 5.804], [1.033, 4.197, 7.587], [7.846, 0.888, 6.915], [8.283, 1.484, 9.884], [4.217, 9.369, 10.096], [4.77, 3.497, 5.405], [7.959, 7.253, 12.063], [9.85, 1.49, 9.499], [2.715, 7.288, 13.05], [8.081, 8.376, 6.9], [1.217, 0.791, 8.237], [8.806, 9.513, 15.19], [1.856, 8.238, 7.418], [3.417, 5.901, 13.57], [0.247, 0.131, 9.336], [8.982, 2.022, 6.619], [10.392, 9.069, 8.87], [7.213, 5.58, 9.56], [5.086, 8.088, 9.82], [7.164, 7.54, 13.477], [2.26, 1.358, 7.134], [3.602, 4.779, 7.403], [3.718, 9.927, 8.628], [9.46, 10.054, 11.823], [2.317, 4.683, 5.212], [7.824, 3.019, 10.375], [3.998, 1.206, 11.758], [7.567, 8.204, 8.459], [1.594, 2.268, 5.986], [10.159, 4.002, 5.374], [4.715, 6.122, 5.482], [6.066, 3.047, 6.288], [4.97, 6.261, 13.968], [4.815, 0.289, 10.714], [0.318, 7.854, 7.893], [0.245, 6.421, 8.667], [3.059, 9.009, 11.263], [8.157, 9.908, 6.359], [2.813, 2.247, 11.221], [4.162, 3.597, 8.346], [8.391, 5.639, 11.85], [5.703, 7.693, 14.192], [7.372, 3.883, 5.764], [3.384, 2.216, 7.947], [7.768, 0.681, 8.5], [3.17, 9.232, 7.251], [5.41, 7.195, 6.492], [4.134, 4.055, 9.889], [7.102, 7.682, 10.831], [3.114, 9.033, 12.979], [5.585, 6.609, 8.007], [2.811, 0.039, 6.358], [4.695, 8.829, 13.557], [9.612, 7.793, 6.773], [8.996, 4.578, 7.648], [4.389, 8.449, 6.56], [5.712, 3.369, 7.86], [5.794, 8.173, 15.754], [4.244, 10.374, 23.36], [4.518, 8.95, 18.799], [5.717, 10.375, 21.975], [3.231, 10.213, 19.642], [2.952, 8.632, 23.732], [8.237, 6.874, 21.78], [9.823, 0.294, 13.21], [1.473, 3.231, 18.16], [0.662, 1.302, 18.306], [8.24, 3.374, 21.781], [6.754, 0.155, 18.066], [4.244, 3.375, 23.362], [6.829, 5.128, 22.266], [4.223, 1.464, 19.48], [0.52, 5.238, 18.422], [5.712, 6.876, 21.972], [0.145, 1.624, 23.783], [0.145, 8.626, 23.785], [5.595, 2.108, 18.108], [8.312, 8.623, 17.183], [8.943, 2.876, 16.55], [9.33, 2.049, 18.736], [1.849, 4.977, 20.069], [2.991, 10.376, 21.774], [5.392, 8.624, 23.788], [1.826, 8.729, 20.135], [9.496, 3.374, 23.363], [7.066, 1.701, 20.155], [1.578, 5.129, 22.26], [1.727, 1.505, 20.095], [1.735, 6.764, 17.786], [7.28, 3.243, 17.823], [1.582, 1.627, 22.259], [0.46, 6.878, 21.97], [9.465, 4.922, 19.695], [6.832, 1.625, 22.268], [4.764, 1.796, 16.429], [7.888, 2.822, 15.038], [8.146, 0.022, 19.565], [8.094, 6.72, 19.632], [5.716, 3.376, 21.975], [6.951, 5.082, 20.191], [1.581, 8.627, 22.258], [0.466, 10.376, 21.969], [0.143, 5.126, 23.785], [5.39, 5.126, 23.788], [1.81, 9.43, 13.995], [2.912, 3.28, 19.629], [9.494, 6.876, 23.362], [8.242, 10.369, 21.782], [4.457, 3.847, 18.531], [7.382, 8.694, 20.018], [9.911, 7.151, 18.85], [0.249, 10.325, 14.823], [2.989, 3.377, 21.778], [9.499, 10.373, 23.361], [8.203, 5.128, 23.736], [8.205, 1.627, 23.737], [0.845, 8.46, 18.419], [2.949, 5.131, 23.731], [0.146, 3.602, 14.354], [10.494, 1.306, 16.276], [6.83, 8.625, 22.265], [2.985, 6.885, 21.776], [0.464, 3.378, 21.97], [2.953, 1.628, 23.731], [4.241, 6.877, 23.36], [5.393, 1.625, 23.788], [6.16, 8.634, 17.651], [2.001, 10.256, 17.984], [8.203, 8.625, 23.738], [8.114, 3.478, 19.697], [10.413, 5.888, 14.057], [10.432, 8.868, 16.459], [9.227, 8.405, 12.071], [4.84, 0.396, 14.853], [0.042, 4.75, 14.214], [9.107, 8.974, 16.297], [9.862, 4.559, 16.926], [4.065, 6.723, 19.716], [10.016, 10.102, 18.964], [6.652, 6.866, 18.281], [0.962, 7.586, 11.381], [3.8, 3.395, 15.445], [6.459, 2.728, 13.615], [3.48, 0.334, 12.985], [3.569, 5.579, 17.134]]}, "structure_after_r2SCAN": {"cell_angstrom": [10.5, 10.5, 29.0], "elements": "O Si Si Si O O O Si O O O Si Si O Si O Si Si Si O Si O O Si O O O Si Si O O O O O Si O O Si O O Si O O O O Si O O Si O O O O Si O Si O O O Si Si O O Si O O O O O O O O Hf O O Hf O O O O Hf O O Hf Hf O Hf O O O Hf O Hf O O O O O Hf O Hf O O O Hf O O Hf O O Hf Hf O O Hf O O O O Hf Hf O O O O Hf O Hf O O Hf O O O Hf O O O Hf O Hf O O Hf O O O Ag C C O Ag O O Ag Ag Ag O Ag", "tags": "111000111110010001101110010110011100010110000011001010110000011100100001212122111212211222111112212121112212111121222211221111222212112222221121111111111111111", "positions_angstrom": [[3.305, 4.626, 12.239], [3.786, 3.399, 11.358], [6.545, 7.164, 9.287], [1.159, 3.825, 6.0], [6.919, 7.622, 6.016], [6.469, 1.469, 6.238], [9.882, 4.436, 9.981], [8.264, 4.607, 10.376], [0.433, 10.188, 10.918], [8.274, 0.262, 11.09], [5.013, 2.481, 12.1], [8.874, 3.632, 6.326], [10.361, 4.846, 8.501], [3.166, 4.894, 14.808], [3.841, 4.795, 5.804], [1.033, 4.197, 7.587], [7.846, 0.888, 6.915], [8.304, 1.42, 9.886], [4.285, 9.33, 10.05], [4.77, 3.497, 5.405], [8.099, 7.116, 11.971], [9.867, 1.465, 9.52], [2.953, 7.096, 13.018], [8.081, 8.376, 6.9], [1.217, 0.791, 8.237], [8.954, 9.04, 15.121], [1.856, 8.238, 7.418], [3.61, 5.675, 13.473], [0.274, 0.119, 9.331], [8.982, 2.022, 6.619], [10.392, 9.069, 8.87], [7.248, 5.516, 9.519], [5.159, 8.061, 9.802], [7.411, 7.358, 13.436], [2.26, 1.358, 7.134], [3.602, 4.779, 7.403], [3.718, 9.927, 8.628], [9.532, 9.92, 11.743], [2.317, 4.683, 5.212], [7.829, 2.944, 10.388], [4.122, 1.052, 11.794], [7.567, 8.204, 8.459], [1.594, 2.268, 5.986], [10.159, 4.002, 5.374], [4.715, 6.122, 5.482], [6.066, 3.047, 6.288], [5.229, 5.939, 13.606], [4.936, 0.207, 10.69], [0.318, 7.854, 7.893], [0.245, 6.421, 8.667], [3.166, 8.915, 11.239], [8.157, 9.908, 6.359], [2.887, 2.026, 11.252], [4.162, 3.597, 8.346], [8.457, 5.503, 11.797], [5.905, 7.352, 14.02], [7.372, 3.883, 5.764], [3.384, 2.216, 7.947], [7.768, 0.681, 8.5], [3.17, 9.232, 7.251], [5.41, 7.195, 6.492], [4.118, 3.965, 9.903], [7.144, 7.575, 10.828], [3.359, 8.834, 12.922], [5.585, 6.609, 8.007], [2.811, 0.039, 6.358], [4.962, 8.563, 13.428], [9.612, 7.793, 6.773], [8.996, 4.578, 7.648], [4.389, 8.449, 6.56], [5.712, 3.369, 7.86], [5.925, 7.63, 15.626], [4.614, 9.643, 23.063], [4.839, 8.238, 18.624], [6.087, 9.644, 21.678], [3.53, 9.516, 19.35], [3.322, 7.901, 23.435], [8.607, 6.143, 21.484], [9.858, 0.024, 13.198], [1.831, 2.532, 17.884], [0.973, 0.626, 18.061], [8.61, 2.644, 21.485], [7.08, -0.523, 17.768], [4.614, 2.644, 23.066], [7.198, 4.397, 21.97], [4.519, 0.752, 19.067], [0.898, 4.564, 18.126], [6.082, 6.145, 21.676], [0.515, 0.893, 23.486], [0.515, 7.895, 23.488], [5.911, 1.446, 17.74], [8.612, 7.852, 16.985], [9.255, 2.33, 16.234], [9.652, 1.33, 18.542], [2.193, 4.264, 19.79], [3.361, 9.645, 21.477], [5.762, 7.893, 23.491], [2.135, 8.025, 19.835], [9.866, 2.644, 23.066], [7.383, 0.987, 19.88], [1.948, 4.398, 21.964], [2.069, 0.799, 19.821], [2.1, 6.088, 17.514], [7.626, 2.562, 17.516], [1.952, 0.896, 21.963], [0.83, 6.147, 21.673], [9.783, 4.198, 19.334], [7.202, 0.894, 21.971], [5.173, 1.317, 16.009], [8.335, 2.414, 14.644], [8.481, -0.658, 19.258], [8.434, 5.994, 19.316], [6.086, 2.645, 21.679], [7.291, 4.369, 19.908], [1.951, 7.896, 21.962], [0.835, 9.646, 21.672], [0.513, 4.395, 23.489], [5.76, 4.395, 23.492], [2.011, 9.187, 13.853], [3.264, 2.574, 19.328], [9.864, 6.145, 23.066], [8.612, 9.638, 21.485], [4.828, 3.172, 18.283], [7.72, 7.984, 19.695], [10.279, 6.441, 18.587], [0.39, 9.861, 14.659], [3.359, 2.646, 21.482], [9.869, 9.642, 23.065], [8.573, 4.397, 23.439], [8.575, 0.896, 23.44], [1.183, 7.76, 18.096], [3.319, 4.4, 23.435], [0.754, 3.128, 13.826], [10.769, 0.797, 16.067], [7.2, 7.894, 21.969], [3.355, 6.154, 21.48], [0.834, 2.647, 21.673], [3.323, 0.897, 23.434], [4.611, 6.146, 23.064], [5.763, 0.894, 23.492], [6.47, 7.949, 17.482], [2.305, 9.578, 17.69], [8.573, 7.894, 23.442], [8.433, 2.759, 19.415], [10.854, 5.41, 13.676], [10.677, 8.226, 16.166], [9.366, 8.254, 11.918], [5.828, 0.008, 14.399], [0.559, 4.271, 13.764], [9.349, 8.344, 16.105], [10.279, 3.931, 16.586], [4.516, 5.945, 19.473], [10.34, 9.404, 18.667], [6.948, 6.122, 18.005], [1.151, 7.468, 11.313], [4.164, 2.98, 15.088], [6.771, 2.532, 13.348], [3.768, 0.133, 13.04], [4.098, 5.014, 16.932]]}, "run_times": ["melt and quench of 2 cells with the learned potential PET-MAD, 64 runs (159 atoms): 2,135 to 7,452 s each on 4 vCPUs (AMD EPYC, Intel Xeon).", "r²SCAN relaxation, 126 runs (159 atoms): 114 to 886 s each on 16 vCPUs (AMD EPYC, Intel Xeon).", "HSE06 single point, 4 runs (159 atoms): 567 to 666 s each on 16 vCPUs (AMD EPYC, Intel Xeon)."]}